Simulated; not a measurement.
{"formula": "YbH2", "space_group": "Fm-3m", "property": "electron–phonon coupling and superconductivity", "method": {"name": "An attempt at harmonic phonons and their coupling to the electrons by linear response in r²SCAN, without spin–orbit coupling, and then at the isotropic Eliashberg equations, with an assumed μ* of 0.13, the conventional value (arXiv:cond-mat/9604124), which we take at the phonons' root mean square energy", "program": "dft", "known_error": "In our tests on 39 superconductors it gave 0.3 to 5.5 times the measured transition temperature, and typically 1.3 times, on 20 its λ was typically 1.5 times the value inferred from experiment, and a few metals that hardly superconduct, or don't, got transitions of up to 12 K, but no crystal in those tests has f electrons among its bands."}, "notes": ["The remaining notes are on the crystal's structure and ground state.", "r²SCAN binds trivalent Yb too weakly, by about 0.6 eV for each Yb atom beyond its usual error, and divalent YbCl₂ by 0.4, in our tests against measurement. It also puts Yb's filled 4f levels too high, which narrows the gap of a compound of divalent Yb or closes it."], "caution": "Some of these results are doubtful; see the notes after them.", "structure": {"cell": {"a": 5.217}, "sites": [["Yb", "4a", 0, 0, 0], ["H", "8c", 0.25, 0.25, 0.25]], "relaxed_in": "r²SCAN", "starting_structure": "a calculated one from the Materials Project"}, "values": {"electron_phonon_coupling_lambda": null, "superconducting_temperature_K": null}, "ground_state": {"method": "r²SCAN", "program": "dft", "energy_above_hull_meV_per_atom": 0, "magnetic_order": "antiferromagnetic", "kind_of_order_is_decided_in_this_method": false}, "notes_on_the_results": {"notes": ["No value is given. The ground state has moments, which a run in PBEsol didn't keep, and this calculation is of the crystal without them.", "The run's numbers follow all the same. They may be far off.", "The DFT code relaxed the crystal again in r²SCAN, where its volume is 0.5% larger. Linear response gave its harmonic phonons and their coupling to the electrons, on a mesh that stands for a supercell 15 Å wide. The electrons' smearing of 0.4 eV, with which the phonons were calculated, can hide a weak charge-density wave. For the sums over the Fermi surface, the phonons and their coupling were interpolated onto a much denser mesh.", "Coupling: λ = 0.10, with 0.51 states per eV per atom at r²SCAN's Fermi level. The density of states is averaged over much less than 0.1 eV, and a mean over that range differs from it. The phonons that couple have a logarithmic mean of 62.2 meV and a root mean square of 94.5 meV, so λ⟨ω²⟩ = 876 meV². That product goes inversely as the mass of the atoms that move, so it weighs light atoms most, and compares the strength of scattering only between crystals of like masses. The highest phonon is 137.5 meV.", "Phonons under 100.4 meV give half of λ. By wavevector, the 34% of the zone that couples most strongly gives half. The three lowest of the 9 branches give 24%. By the atoms that move, Yb gives 0.02 and H gives 0.07.", "Transition: the isotropic Eliashberg equations give none down to 0.1 K with an assumed repulsion of μ* = 0.13, or even 0.10.", "The coupling makes the electrons 1 + λ = 1.10 times as heavy, and with that their heat capacity over the temperature is γ = 3.94 mJ/(mol K²) per formula unit. The bands alone give a plasma energy of E = 2.8 eV and a Fermi speed of v = 0.26 × 10⁶ m/s, in the mean over directions. With no isotropic transition, no gap, penetration depth or coherence length is given.", "With an eighth of the points on the mesh for the Fermi surface, λ comes out 4% higher. The full mesh's density of states is within 3% of the converged one. The phonons' own mesh wasn't refined.", "r²SCAN treats the f electrons of Yb as ordinary band electrons, which is wrong where they are nearly localised. Their repulsion, which is left out, makes them heavier, and can break pairs or bind them without phonons, so the real heat capacity and transition may be quite different. Semilocal functionals put Yb's filled 4f levels too high, which makes metals of some of its compounds that are really insulators, and this may be one. Spin–orbit coupling is left out, which may matter with Yb.", "The remaining notes are on the crystal's structure and ground state.", "The magnetic order is undecided, since the lowest states are too close to rank with confidence. DFT often gives a metal weak moments that the real one lacks, so this one's may not be real.", "Spin–orbit coupling takes the ground state's density of states at the Fermi level from 1.13 to 1.55 per eV per atom. So large a change may come from a sharp peak, and is then unreliable."]}, "run_times": {"this_property": ["r²SCAN single point (3 atoms, 6×6×6 k-mesh): 3 s on 4 vCPUs (Intel Xeon).", "r²SCAN relaxation, 2 runs (3 atoms): 5 s (18×18×18 k-mesh, 2 steps) and 6 s (1,024 k-points, 5 steps) on 4 vCPUs (Intel Xeon).", "r²SCAN DFPT electron–phonon coupling with its ground state, Boltzmann resistivity and Eliashberg equations (3 atoms, 12×12×12 k-mesh, 4×4×4 q-mesh, 32×32×32 fine k- and q-mesh): 11 min on 16 vCPUs (Intel Xeon).", "Together these used 3.0 vCPU-hours."]}}